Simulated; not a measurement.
{"material": "amorphous Nb₂O₅ on GaAs", "family": "amorphous insulators on silicon, germanium and other cubic channels", "design": {"channel": "GaAs", "host": "Nb", "guest": null, "share": 0.3, "nitrogen": 0}, "what": "one periodic stack of amorphous Nb₂O₅ and GaAs(001), with two interfaces", "formula": "Ga48Nb36As40O102", "method": "A stack is periodic, with two abrupt interfaces on GaAs(001), and has no native oxide, interlayer, hydrogen or fixed charge. Both of the channel's faces end in Ga. The insulator has just enough extra anions to take the electrons of the faces' cut bonds. The insulator was melted and quenched between the faces by the learned potential PET-MAD, with every mass set to 25 u, under restraints that keep the channel whole, its back bonds free of anions, the anions apart and the film unpolarised. Then r²SCAN relaxed it for up to about eight steps at one k-point, with the channel's inner planes held, and lined up the two sides by the potentials at their atoms. The insulator's edges are medians over 6 cells of the glass alone, which PET-MAD quenched and r²SCAN relaxed. They are from PBE0 with 1/ε∞ of exact exchange, in one snapshot of PET-MAD's zero-point and 300 K vibrations. The channel's edges are HSE06's at r²SCAN's lattice, with the valence edge raised as spin–orbit coupling raises r²SCAN's. The code is our DFT code, but for the channel's lattice and spin–orbit shift and the glass's ε∞, which are VASP's.", "check_against_measurements": {"summary": "This method failed its check, against internal photoemission from one group on 12 channels and photoemission from seven groups on silicon. Between channels, a change in the insulator's conduction edge over the channel's valence edge was 0.68 eV off (root mean square), where 0.5 was allowed and predicting no change gives 0.70. A change of insulator was 0.69 eV off for electrons, against 0.64, and 0.87 for holes, against 0.92. Without silica, both were about twice as far off as predicting no change. Against internal photoemission, the conduction edges of insulators other than silica lay 0.5 eV too low on silicon, on average, and 0.5 eV too high on germanium. Barriers for holes were 0.7 eV too high on average, and Al₂O₃'s and HfO₂'s on silicon 0.9 to 2.3 eV too high. Nine of the alloy channels weren't compared, SiGe among them. The channel's gap, which the barrier for electrons subtracts, is unchecked, as are the density, the permittivity and the bonds.", "properties": {}}, "caveats": ["The potential feels no long-range field, and it sets where the ions near the interface end up, and so the interface's dipole. Melting eight pairs again in r²SCAN moved their mean barriers by up to 0.7 eV, and the standard errors leave that out.", "A stack has a gap if r²SCAN gives it over 0.3 eV at its one k-point. The others are averaged in, and the mean is unsound if they are the majority.", "By our own rule, a cell is partly crystallised if its cations' strongest Bragg peak is over half a perfect crystal's. Glassy ones have 0.15 to 0.4 of it, and some lie between.", "The hybrid's gaps of these glasses can miss those of real films by about 2 eV either way. Silica's is 9.9 eV against a measured 8.9 (Afanas'ev and Stesmans, 2000)."], "this_stack": {"electron_barrier_ev": 1.036, "hole_barrier_ev": 3.001, "r2scan_gap_at_one_k_point_ev": 1.503}, "mean_of_all_stacks": {"electron_barrier_ev": 0.616, "hole_barrier_ev": 3.42, "percent_with_a_gap": 90.0}, "partly_crystallised": false, "strongest_bragg_peak_of_the_cations": 0.231, "mean_atom_of_the_channel_faces": {"bonds_to_insulator_anions": 2.188, "bonds_to_insulator_cations": 0.062, "bonds_along_the_face": 0.0, "share_with_under_four_bonds": 0.062}, "largest_force_left_ev_angstrom": 0.138, "quench_ps": 13.8, "structure_from_learned_potential": {"lattice_angstrom": [[11.336, 0.0, 0.0], [0.0, 11.336, 0.0], [0.0, 0.0, 40.442]], "sites_fractional": [["Ga", 0.0501, 0.0483, 0.3473], ["Ga", 0.2429, 0.2539, 0.343], ["Ga", 0.9942, 0.5151, 0.3435], ["Ga", 0.2245, 0.7038, 0.3493], ["Ga", 0.4582, 0.9941, 0.354], ["Ga", 0.7932, 0.2777, 0.3481], ["Ga", 0.4845, 0.4442, 0.3614], ["Ga", 0.7178, 0.8007, 0.3619], ["As", 0.1213, 0.3854, 0.3112], ["As", 0.3706, 0.1239, 0.3122], ["As", 0.1278, 0.8716, 0.3191], ["As", 0.38, 0.606, 0.3173], ["As", 0.6286, 0.3765, 0.3186], ["As", 0.8889, 0.1303, 0.3136], ["As", 0.6138, 0.8951, 0.3176], ["As", 0.8539, 0.649, 0.3199], ["Ga", 0.0034, 0.2544, 0.2777], ["Ga", 0.2472, 0.9932, 0.2799], ["Ga", 0.9945, 0.7527, 0.2827], ["Ga", 0.2555, 0.5055, 0.2787], ["Ga", 0.5053, 0.2503, 0.2807], ["Ga", 0.7511, 0.0023, 0.281], ["Ga", 0.4961, 0.7477, 0.2829], ["Ga", 0.7492, 0.5089, 0.2824], ["As", 0.125, 0.125, 0.2453], ["As", 0.375, 0.375, 0.2453], ["As", 0.125, 0.625, 0.2453], ["As", 0.375, 0.875, 0.2453], ["As", 0.625, 0.125, 0.2453], ["As", 0.875, 0.375, 0.2453], ["As", 0.625, 0.625, 0.2453], ["As", 0.875, 0.875, 0.2453], ["Ga", 0.0, 0.0, 0.2102], ["Ga", 0.25, 0.25, 0.2102], ["Ga", 0.0, 0.5, 0.2102], ["Ga", 0.25, 0.75, 0.2102], ["Ga", 0.5, 0.0, 0.2102], ["Ga", 0.75, 0.25, 0.2102], ["Ga", 0.5, 0.5, 0.2102], ["Ga", 0.75, 0.75, 0.2102], ["As", 0.125, 0.375, 0.1752], ["As", 0.375, 0.125, 0.1752], ["As", 0.125, 0.875, 0.1752], ["As", 0.375, 0.625, 0.1752], ["As", 0.625, 0.375, 0.1752], ["As", 0.875, 0.125, 0.1752], ["As", 0.625, 0.875, 0.1752], ["As", 0.875, 0.625, 0.1752], ["Ga", 0.0, 0.25, 0.1402], ["Ga", 0.25, 0.0, 0.1402], ["Ga", 0.0, 0.75, 0.1402], ["Ga", 0.25, 0.5, 0.1402], ["Ga", 0.5, 0.25, 0.1402], ["Ga", 0.75, 0.0, 0.1402], ["Ga", 0.5, 0.75, 0.1402], ["Ga", 0.75, 0.5, 0.1402], ["As", 0.125, 0.125, 0.1051], ["As", 0.375, 0.375, 0.1051], ["As", 0.125, 0.625, 0.1051], ["As", 0.375, 0.875, 0.1051], ["As", 0.625, 0.125, 0.1051], ["As", 0.875, 0.375, 0.1051], ["As", 0.625, 0.625, 0.1051], ["As", 0.875, 0.875, 0.1051], ["Ga", 0.0064, 0.9966, 0.0694], ["Ga", 0.243, 0.2551, 0.0728], ["Ga", 0.9999, 0.5027, 0.0687], ["Ga", 0.2527, 0.745, 0.0683], ["Ga", 0.4956, 0.0027, 0.0704], ["Ga", 0.7493, 0.2514, 0.0699], ["Ga", 0.5033, 0.501, 0.0687], ["Ga", 0.7429, 0.7518, 0.0709], ["As", 0.1256, 0.3693, 0.0357], ["As", 0.3621, 0.1313, 0.0389], ["As", 0.1242, 0.868, 0.0314], ["As", 0.3882, 0.6294, 0.0334], ["As", 0.6318, 0.3759, 0.0308], ["As", 0.8879, 0.1354, 0.0376], ["As", 0.6095, 0.866, 0.0352], ["As", 0.8652, 0.6328, 0.0348], ["Ga", 0.9966, 0.2602, 0.9938], ["Ga", 0.2345, 0.0195, 0.0008], ["Ga", 0.9685, 0.7676, 0.9969], ["Ga", 0.2693, 0.4857, 0.004], ["Ga", 0.4702, 0.269, 0.0041], ["Ga", 0.7562, 0.9932, 0.0138], ["Ga", 0.5078, 0.752, 0.9886], ["Ga", 0.7811, 0.4875, 0.996], ["Nb", 0.238, 0.8818, 0.6204], ["Nb", 0.9138, 0.3798, 0.4159], ["O", 0.1473, 0.8441, 0.9256], ["Nb", 0.8226, 0.6749, 0.8645], ["Nb", 0.2952, 0.7911, 0.4804], ["O", 0.4771, 0.1506, 0.9736], ["O", 0.7693, 0.9677, 0.9142], ["O", 0.361, 0.7305, 0.9666], ["O", 0.6969, 0.7288, 0.8362], ["O", 0.2844, 0.2878, 0.7509], ["O", 0.9828, 0.6585, 0.9628], ["O", 0.2497, 0.4667, 0.4247], ["O", 0.9255, 0.6178, 0.8336], ["O", 0.2985, 0.0988, 0.5396], ["O", 0.0921, 0.1502, 0.8019], ["Nb", 0.1859, 0.0138, 0.5096], ["Nb", 0.079, 0.0004, 0.8236], ["O", 0.1682, 0.9523, 0.4167], ["O", 0.0822, 0.4006, 0.7138], ["O", 0.2754, 0.694, 0.3928], ["O", 0.1651, 0.8864, 0.6648], ["O", 0.2672, 0.829, 0.5751], ["O", 0.1223, 0.6645, 0.7911], ["O", 0.7872, 0.2208, 0.3922], ["O", 0.557, 0.8628, 0.9551], ["O", 0.3223, 0.9703, 0.9641], ["O", 0.9797, 0.8999, 0.7919], ["O", 0.0847, 0.062, 0.5436], ["O", 0.206, 0.9062, 0.7994], ["O", 0.5687, 0.3249, 0.3914], ["Nb", 0.3583, 0.9629, 0.787], ["O", 0.1629, 0.1438, 0.3673], ["O", 0.0888, 0.6237, 0.6873], ["O", 0.4638, 0.6594, 0.581], ["O", 0.182, 0.538, 0.846], ["O", 0.3358, 0.9468, 0.4837], ["O", 0.0104, 0.5049, 0.5991], ["Nb", 0.1218, 0.3848, 0.8731], ["Nb", 0.9795, 0.543, 0.7207], ["O", 0.6203, 0.7454, 0.3938], ["Nb", 0.6533, 0.2657, 0.4274], ["O", 0.7678, 0.3769, 0.442], ["O", 0.0686, 0.2466, 0.8916], ["O", 0.1509, 0.4064, 0.7882], ["Nb", 0.5484, 0.8007, 0.8447], ["O", 0.2431, 0.7043, 0.6294], ["O", 0.1623, 0.0049, 0.8625], ["O", 0.2167, 0.4723, 0.6405], ["Nb", 0.2526, 0.6807, 0.8573], ["O", 0.2984, 0.6886, 0.9006], ["O", 0.184, 0.6912, 0.4544], ["Nb", 0.1489, 0.4486, 0.5975], ["O", 0.3547, 0.3334, 0.3708], ["O", 0.3199, 0.1728, 0.6081], ["O", 0.129, 0.0951, 0.4733], ["O", 0.36, 0.7044, 0.5151], ["Nb", 0.2211, 0.2563, 0.7973], ["O", 0.4188, 0.7543, 0.445], ["O", 0.1412, 0.8816, 0.7339], ["Nb", 0.4572, 0.7247, 0.4012], ["O", 0.9344, 0.0216, 0.445], ["O", 0.2559, 0.1391, 0.9231], ["O", 0.5164, 0.5081, 0.9176], ["Nb", 0.8308, 0.0453, 0.4124], ["Nb", 0.3313, 0.6819, 0.5622], ["Nb", 0.3709, 0.1304, 0.6525], ["O", 0.4733, 0.562, 0.3913], ["O", 0.148, 0.0111, 0.6052], ["O", 0.1025, 0.6006, 0.3679], ["Nb", 0.2405, 0.3555, 0.7106], ["O", 0.3716, 0.9145, 0.7453], ["Nb", 0.1015, 0.1694, 0.9347], ["O", 0.9298, 0.7747, 0.89], ["O", 0.4167, 0.8535, 0.3721], ["O", 0.4996, 0.2559, 0.4473], ["O", 0.7185, 0.0723, 0.9749], ["O", 0.3907, 0.7184, 0.8348], ["O", 0.3104, 0.499, 0.7008], ["O", 0.3253, 0.7378, 0.6922], ["Nb", 0.2005, 0.1361, 0.5757], ["O", 0.8807, 0.9022, 0.9821], ["O", 0.2768, 0.2541, 0.6766], ["O", 0.5682, 0.0651, 0.9163], ["Nb", 0.2339, 0.6127, 0.6685], ["O", 0.379, 0.3855, 0.9782], ["Nb", 0.8467, 0.0275, 0.9502], ["Nb", 0.2647, 0.8883, 0.7021], ["O", 0.921, 0.1805, 0.9551], ["O", 0.2676, 0.4231, 0.902], ["O", 0.3409, 0.1261, 0.7945], ["O", 0.4537, 0.1008, 0.3903], ["O", 0.7897, 0.913, 0.3888], ["O", 0.1328, 0.7897, 0.8568], ["O", 0.0082, 0.2638, 0.427], ["Nb", 0.042, 0.8958, 0.8888], ["O", 0.7215, 0.7473, 0.9169], ["O", 0.532, 0.7492, 0.889], ["O", 0.3707, 0.9564, 0.6325], ["O", 0.9641, 0.7091, 0.74], ["O", 0.9499, 0.5009, 0.7687], ["O", 0.9326, 0.4191, 0.9864], ["Nb", 0.4219, 0.0905, 0.9349], ["O", 0.49, 0.9001, 0.8072], ["O", 0.1367, 0.2899, 0.5789], ["O", 0.008, 0.3996, 0.8401], ["O", 0.6034, 0.6353, 0.9718], ["Nb", 0.0415, 0.5186, 0.8057], ["Nb", 0.0621, 0.7947, 0.7666], ["Nb", 0.6601, 0.5992, 0.9295], ["O", 0.6931, 0.108, 0.437], ["O", 0.0965, 0.3218, 0.9544], ["Nb", 0.3948, 0.2335, 0.4099], ["O", 0.5146, 0.1695, 0.6562], ["O", 0.7556, 0.5512, 0.8851], ["O", 0.1554, 0.8505, 0.5048], ["Nb", 0.0351, 0.5056, 0.9527], ["O", 0.2353, 0.5436, 0.5672], ["O", 0.2389, 0.301, 0.8407], ["Nb", 0.1058, 0.0864, 0.4252], ["Nb", 0.6064, 0.8947, 0.9124], ["O", 0.8524, 0.5151, 0.7007], ["O", 0.0389, 0.4892, 0.9066], ["O", 0.9518, 0.9689, 0.852], ["Nb", 0.3946, 0.4052, 0.9291], ["O", 0.9977, 0.5158, 0.4237], ["O", 0.1873, 0.5338, 0.9665], ["O", 0.0072, 0.0228, 0.92], ["O", 0.3318, 0.0318, 0.6919], ["O", 0.771, 0.5049, 0.9501], ["Nb", 0.3084, 0.825, 0.933], ["O", 0.1209, 0.1142, 0.9813], ["O", 0.2537, 0.1909, 0.4263], ["O", 0.9013, 0.3991, 0.3675], ["Nb", 0.1643, 0.5901, 0.418], ["O", 0.4465, 0.2622, 0.9177], ["O", 0.4042, 0.9278, 0.9078], ["O", 0.6014, 0.9368, 0.863], ["O", 0.9751, 0.0681, 0.3876]]}, "structure_after_r2scan": {"lattice_angstrom": [[11.336, 0.0, 0.0], [0.0, 11.336, 0.0], [0.0, 0.0, 40.442]], "sites_fractional": [["Ga", 0.0493, 0.044, 0.3452], ["Ga", 0.2464, 0.2486, 0.3436], ["Ga", 0.9946, 0.5108, 0.3437], ["Ga", 0.2273, 0.7016, 0.3486], ["Ga", 0.4651, 0.985, 0.3517], ["Ga", 0.7952, 0.2727, 0.3487], ["Ga", 0.4897, 0.4358, 0.3621], ["Ga", 0.7272, 0.7907, 0.3594], ["As", 0.124, 0.3818, 0.3121], ["As", 0.3719, 0.1194, 0.3119], ["As", 0.1293, 0.8681, 0.3185], ["As", 0.3822, 0.6038, 0.3168], ["As", 0.6311, 0.3714, 0.3189], ["As", 0.8881, 0.1287, 0.3129], ["As", 0.6192, 0.8902, 0.3163], ["As", 0.8555, 0.6454, 0.3196], ["Ga", 0.0041, 0.2546, 0.2778], ["Ga", 0.2462, 0.992, 0.2795], ["Ga", 0.9953, 0.7518, 0.2822], ["Ga", 0.255, 0.5042, 0.2788], ["Ga", 0.5043, 0.2489, 0.2808], ["Ga", 0.7513, 0.002, 0.2803], ["Ga", 0.4959, 0.7464, 0.2826], ["Ga", 0.748, 0.5062, 0.2823], ["As", 0.125, 0.125, 0.2453], ["As", 0.375, 0.375, 0.2453], ["As", 0.125, 0.625, 0.2453], ["As", 0.375, 0.875, 0.2453], ["As", 0.625, 0.125, 0.2453], ["As", 0.875, 0.375, 0.2453], ["As", 0.625, 0.625, 0.2453], ["As", 0.875, 0.875, 0.2453], ["Ga", 0.0, 0.0, 0.2102], ["Ga", 0.25, 0.25, 0.2102], ["Ga", 0.0, 0.5, 0.2102], ["Ga", 0.25, 0.75, 0.2102], ["Ga", 0.5, 0.0, 0.2102], ["Ga", 0.75, 0.25, 0.2102], ["Ga", 0.5, 0.5, 0.2102], ["Ga", 0.75, 0.75, 0.2102], ["As", 0.125, 0.375, 0.1752], ["As", 0.375, 0.125, 0.1752], ["As", 0.125, 0.875, 0.1752], ["As", 0.375, 0.625, 0.1752], ["As", 0.625, 0.375, 0.1752], ["As", 0.875, 0.125, 0.1752], ["As", 0.625, 0.875, 0.1752], ["As", 0.875, 0.625, 0.1752], ["Ga", 0.0, 0.25, 0.1402], ["Ga", 0.25, 0.0, 0.1402], ["Ga", 0.0, 0.75, 0.1402], ["Ga", 0.25, 0.5, 0.1402], ["Ga", 0.5, 0.25, 0.1402], ["Ga", 0.75, 0.0, 0.1402], ["Ga", 0.5, 0.75, 0.1402], ["Ga", 0.75, 0.5, 0.1402], ["As", 0.125, 0.125, 0.1051], ["As", 0.375, 0.375, 0.1051], ["As", 0.125, 0.625, 0.1051], ["As", 0.375, 0.875, 0.1051], ["As", 0.625, 0.125, 0.1051], ["As", 0.875, 0.375, 0.1051], ["As", 0.625, 0.625, 0.1051], ["As", 0.875, 0.875, 0.1051], ["Ga", 0.008, 0.9928, 0.0697], ["Ga", 0.2452, 0.2546, 0.0719], ["Ga", 0.0017, 0.501, 0.0686], ["Ga", 0.2542, 0.7444, 0.0687], ["Ga", 0.495, 0.0028, 0.0709], ["Ga", 0.7509, 0.2506, 0.0704], ["Ga", 0.506, 0.4973, 0.069], ["Ga", 0.7469, 0.7481, 0.0704], ["As", 0.1258, 0.3692, 0.0339], ["As", 0.3666, 0.1307, 0.0381], ["As", 0.1278, 0.8674, 0.0316], ["As", 0.3901, 0.6277, 0.0345], ["As", 0.6363, 0.372, 0.031], ["As", 0.8913, 0.1346, 0.0379], ["As", 0.6101, 0.8664, 0.0358], ["As", 0.8706, 0.629, 0.0338], ["Ga", 0.0061, 0.2414, 0.9926], ["Ga", 0.2348, 0.022, 0.0011], ["Ga", 0.9833, 0.7574, 0.996], ["Ga", 0.2782, 0.4825, 0.0039], ["Ga", 0.4765, 0.266, 0.0028], ["Ga", 0.7446, 0.0082, 0.0159], ["Ga", 0.4982, 0.764, 0.9905], ["Ga", 0.7915, 0.4755, 0.9967], ["Nb", 0.2149, 0.8558, 0.6172], ["Nb", 0.9184, 0.3723, 0.4157], ["O", 0.1412, 0.8432, 0.9268], ["Nb", 0.8028, 0.6617, 0.8679], ["Nb", 0.304, 0.7833, 0.477], ["O", 0.4821, 0.1561, 0.97], ["O", 0.7552, 0.9575, 0.9124], ["O", 0.3424, 0.7555, 0.9752], ["O", 0.6722, 0.7065, 0.8396], ["O", 0.2459, 0.2572, 0.7527], ["O", 0.0172, 0.6328, 0.967], ["O", 0.2489, 0.4562, 0.4216], ["O", 0.8994, 0.604, 0.8336], ["O", 0.285, 0.0782, 0.541], ["O", 0.0385, 0.1368, 0.8022], ["Nb", 0.1823, 0.0004, 0.5055], ["Nb", 0.021, 0.9756, 0.8178], ["O", 0.1729, 0.9417, 0.4142], ["O", 0.0483, 0.3674, 0.7144], ["O", 0.2795, 0.6871, 0.3917], ["O", 0.1622, 0.8781, 0.6643], ["O", 0.2538, 0.7862, 0.5744], ["O", 0.0785, 0.6473, 0.7849], ["O", 0.7915, 0.2111, 0.3922], ["O", 0.5514, 0.866, 0.9544], ["O", 0.3229, 0.98, 0.9643], ["O", 0.9325, 0.8912, 0.7824], ["O", 0.0703, 0.0441, 0.5383], ["O", 0.1478, 0.875, 0.7963], ["O", 0.5765, 0.3158, 0.3922], ["Nb", 0.3053, 0.9322, 0.7912], ["O", 0.1624, 0.1369, 0.3666], ["O", 0.062, 0.586, 0.6866], ["O", 0.4593, 0.6366, 0.5786], ["O", 0.1436, 0.5256, 0.8422], ["O", 0.3387, 0.9404, 0.4843], ["O", 0.0046, 0.4919, 0.5918], ["Nb", 0.0957, 0.3757, 0.8694], ["Nb", 0.9449, 0.512, 0.7197], ["O", 0.6221, 0.7361, 0.3895], ["Nb", 0.6624, 0.2529, 0.428], ["O", 0.7759, 0.3645, 0.4427], ["O", 0.0509, 0.2386, 0.8918], ["O", 0.1086, 0.3838, 0.7881], ["Nb", 0.5221, 0.7718, 0.8487], ["O", 0.2056, 0.6822, 0.6318], ["O", 0.1284, 0.9722, 0.8542], ["O", 0.1936, 0.4429, 0.6376], ["Nb", 0.2522, 0.6199, 0.8691], ["O", 0.2994, 0.6711, 0.9121], ["O", 0.1932, 0.68, 0.453], ["Nb", 0.1381, 0.424, 0.5927], ["O", 0.3637, 0.3225, 0.3704], ["O", 0.2728, 0.1491, 0.6105], ["O", 0.1368, 0.0884, 0.4697], ["O", 0.3637, 0.6921, 0.5114], ["Nb", 0.1744, 0.234, 0.7975], ["O", 0.4252, 0.7561, 0.4423], ["O", 0.116, 0.849, 0.7291], ["Nb", 0.4601, 0.7178, 0.3982], ["O", 0.9435, 0.0093, 0.4433], ["O", 0.2366, 0.1065, 0.9176], ["O", 0.5001, 0.4921, 0.9201], ["Nb", 0.8369, 0.0319, 0.4117], ["Nb", 0.3308, 0.6529, 0.5574], ["Nb", 0.3437, 0.1003, 0.652], ["O", 0.4762, 0.5529, 0.392], ["O", 0.1197, 0.9748, 0.5999], ["O", 0.1034, 0.5993, 0.367], ["Nb", 0.2053, 0.3195, 0.7114], ["O", 0.3316, 0.8949, 0.7489], ["Nb", 0.0893, 0.1487, 0.9307], ["O", 0.9308, 0.7502, 0.8904], ["O", 0.417, 0.8437, 0.3686], ["O", 0.5078, 0.2393, 0.447], ["O", 0.722, 0.0532, 0.9737], ["O", 0.3844, 0.6505, 0.845], ["O", 0.2785, 0.4584, 0.7002], ["O", 0.301, 0.7028, 0.6922], ["Nb", 0.1729, 0.1116, 0.5731], ["O", 0.9015, 0.8808, 0.9749], ["O", 0.2396, 0.2042, 0.6804], ["O", 0.5504, 0.0661, 0.9123], ["Nb", 0.2057, 0.5777, 0.6672], ["O", 0.3893, 0.3855, 0.9806], ["Nb", 0.8486, 0.0044, 0.9479], ["Nb", 0.258, 0.8573, 0.7013], ["O", 0.9231, 0.1578, 0.955], ["O", 0.2573, 0.4523, 0.8925], ["O", 0.2869, 0.0938, 0.798], ["O", 0.469, 0.0889, 0.3885], ["O", 0.7985, 0.8994, 0.3875], ["O", 0.1534, 0.7513, 0.8662], ["O", 0.0154, 0.2567, 0.4252], ["Nb", 0.0456, 0.8685, 0.8861], ["O", 0.7136, 0.7338, 0.9131], ["O", 0.5153, 0.7376, 0.8939], ["O", 0.3481, 0.9348, 0.6256], ["O", 0.9257, 0.6841, 0.7336], ["O", 0.9131, 0.4836, 0.7679], ["O", 0.9323, 0.4002, 0.9824], ["Nb", 0.4088, 0.0929, 0.9337], ["O", 0.4209, 0.856, 0.8154], ["O", 0.1131, 0.2684, 0.5741], ["O", 0.9727, 0.3836, 0.8409], ["O", 0.5769, 0.6451, 0.9686], ["Nb", 0.0058, 0.5095, 0.805], ["Nb", 0.02, 0.7767, 0.7597], ["Nb", 0.6432, 0.5924, 0.9302], ["O", 0.7024, 0.0951, 0.4371], ["O", 0.1022, 0.3079, 0.9517], ["Nb", 0.4088, 0.2199, 0.4086], ["O", 0.4791, 0.163, 0.6516], ["O", 0.7439, 0.5326, 0.8869], ["O", 0.1538, 0.8398, 0.499], ["Nb", 0.0502, 0.4804, 0.9522], ["O", 0.2394, 0.5124, 0.5643], ["O", 0.2064, 0.2836, 0.8403], ["Nb", 0.1137, 0.0787, 0.4207], ["Nb", 0.5935, 0.8955, 0.9115], ["O", 0.8199, 0.4788, 0.6992], ["O", 0.0282, 0.479, 0.9072], ["O", 0.9192, 0.9206, 0.8489], ["Nb", 0.3601, 0.42, 0.9309], ["O", 0.001, 0.5092, 0.4229], ["O", 0.2208, 0.5038, 0.9591], ["O", 0.9966, 0.0063, 0.9147], ["O", 0.3548, 0.9811, 0.6887], ["O", 0.7528, 0.5063, 0.9533], ["Nb", 0.3012, 0.8216, 0.9352], ["O", 0.1207, 0.1121, 0.9804], ["O", 0.2651, 0.1759, 0.4229], ["O", 0.901, 0.3942, 0.3674], ["Nb", 0.166, 0.5816, 0.4164], ["O", 0.3875, 0.2682, 0.9209], ["O", 0.3933, 0.9211, 0.9082], ["O", 0.5772, 0.9156, 0.8615], ["O", 0.9771, 0.0622, 0.3857]]}, "definitions": "The barrier for holes is the channel's valence edge less the insulator's, and that for electrons is the insulator's conduction edge less the channel's. By our own rule, the glass's valence edge passes over one filled level for every 20 anions, which in oxides usually puts it 0.2 to 0.7 eV under the highest, and with nitrogen can put it further. Its conduction edge passes over up to as many empty levels that are spread over fewer than ten atoms.", "run_times": ["r²SCAN and HSE06 on the channel's crystal in our DFT code (8 atoms): 46 s on 16 vCPUs (Intel Xeon).", "melt, quench and vibrations of the glass with PET-MAD, 6 runs (98 atoms): 1,696 to 1,790 s each on 4 vCPUs (Intel Xeon).", "r²SCAN relaxation of the glass in our DFT code, 6 runs (98 atoms): 217 to 749 s each on 16 vCPUs (AMD EPYC, Intel Xeon).", "levels of the glass in our DFT code, once with HSE06 and twice with dielectric-dependent PBE0, 6 runs (98 atoms): 242 to 459 s each on 16 vCPUs (AMD EPYC).", "melt and quench of the insulator on the channel with PET-MAD, 10 runs (226 atoms): 1,109 to 1,940 s each on 16 vCPUs (AMD EPYC).", "r²SCAN relaxation of the stack in our DFT code, 10 runs (226 atoms): 314 to 863 s each on 16 vCPUs (AMD EPYC, Intel Xeon)."]}